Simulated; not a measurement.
{"step": "WCl5* → WCl4* + Cl*", "covered_by": "H*, 9 in the cell, or 7.2 a nm²", "face": "tetragonal WSi₂(112)", "about": "Part of a network of reactions for the thermal atomic layer deposition of WSi2 on itself. The slab was cut from the crystal at rev-vdW-DF2's lattice (a = 3.226, c = 7.858 Å), and is 8.4 Å thick, with its lowest 57% of atoms held and Si outermost. In rev-vdW-DF2 it had the lowest surface energy of 19 endings of 9 low-index faces that aren't polar, each in its smallest cell, at chemical potentials midway between those of the film's equilibria with its two neighbouring solids. In rev-vdW-DF2's tests of this slab with Cl, CO and an adatom, a finer k-mesh than the energies' moved an energy of adsorption by up to 0.005 eV (0.3%), a wider cell (where the site was the same) by 0.04 eV (2.4%), and more held layers by 0.09 eV (5.5%), where the percentages are of those energies' mean size. Its outer atoms shift off their symmetric places, in patterns that lie within 0.02 eV a cell of one another. The film is taken to be this form of the crystal, though it may grow in another, or be amorphous.", "method": "Plane-wave PAW DFT in our DFT code. rev-vdW-DF2 made the structures and vibrations, from starts that learned potentials proposed, and r²SCAN+rVV10, optB88-vdW and RPBE are single points on those structures. optB88-vdW is close kin to rev-vdW-DF2, so their agreement shows little. RPBE has no dispersion, so it binds large fragments too weakly, to the slab and to each other. A star marks what is adsorbed. Energies are electronic, with no zero-point energy unless they say so. PET-MAD ran with D3 dispersion. The slab is W24Si60, with its lowest 48 atoms held, in a cell of 1.24 nm² by 25 Å, with a dipole correction. Its k-mesh is 2×2 shifted for structures and 3×3 for energies, which are extrapolated from a Gaussian smearing of 0.2 eV. Each energy had a search for lower electronic states. rev-vdW-DF2's also tested for a magnet, and the other methods have spin only where it found one. In a bond or a structure the slab's atoms are marked (s) and the layer's (l), and z is from the slab's highest atom under the layer alone. Atoms count as bonded within 1.22 times the sum of their covalent radii plus 0.1 Å, and hollows of different stacking aren't told apart. Wavenumbers are with the slab held still, so by the reduced mass the stretch of a bond to one of its atoms is too low, by up to about half where that atom is much the lighter. The layer is held still too, so the stretch of a heavy atom's bond to one of its light atoms can be several times too low. The layer's copies are spectators, and whatever the equation names is added to them. Every structure has that same count, which stay whole on the slab but are arranged anew, and its energy is taken against the layer alone, as its own search arranged it, which needn't be the lowest way. What is added can squeeze the spectators into the rest of a small cell, which can cost more than on a wide face at this coverage. Only a metal atom that is added, bare or in a complex, may bond to spectators, and not if one of its ligands is their like. Any other bond to one counts as another species, and so as another step. Whether such a layer would form, or last at a process's temperature, isn't tested here. Each reactant and product is at its lowest found, in a cell of its own with the whole layer. But WCl5* was sought by landing the free molecule, so a lower form may lie behind a barrier. A path may pass through such a form, and the values still count from the given one.", "the_layer_alone_in_rev-vdW-DF2": {"copies_by_their_bonds": {"H to 1 Si": 6, "H to 1 W": 3}}, "search": "The learned potential PET-MAD began 18 scans and 40 guesses with the bonds half made, tried tops in 64 further arrangements of the spectators, and refined the lowest. DFT tried 2 of its lowest paths, and a lower one may exist. Moves between sites, of the spectators too, are taken to be faster than the step.", "known_errors": ["Against 15 barriers of small molecules on Ru, Rh, Ir and NiAl, derived from measurements (three are those of functionals that match molecular beams, one of them RPBE), the mean absolute error was 0.41 eV (46% of the mean size) in rev-vdW-DF2, 0.50 (55%) in r²SCAN+rVV10, 0.35 (39%) in optB88-vdW and 0.16 (18%) in RPBE. On average rev-vdW-DF2 put the 7 from the gas 0.56 eV (77%) too low, the 5 splittings on the surface 0.29 eV (31%) too low and the 3 recombinations 0.28 eV (22%) too high. In rev-vdW-DF2, 29 differences between them of over 0.2 eV (0.87 on average) were 58% off, and 86% had the right sign. So rev-vdW-DF2 missed our pass mark (0.2 eV and 25%, with differences under 50% off and 85% right in sign). RPBE met it. Trends between faces are barely tested. No measured case had a halogen, a precursor or a large ligand, or was on Mo or a silicide.", "In all 26 whole reactions that were checked against tabulated enthalpies (of metal halides, carbonyls and RuO₄), all four methods put the way from the gaseous precursor to the film too far uphill, by a mean 1.6 to 1.9 eV a molecule (47% to 57% of the mean size). Their spread doesn't show this error, and how it's shared among the steps is unknown.", "That check is of clean faces. Among spectators only two values were checked, water's binding among O on Ru and CO's barrier to burning among O on Rh (with 0.44 of a layer, against the measured 0.5), and the mean absolute error was 0.18 eV (20% of the mean size) in rev-vdW-DF2, 0.33 (37%) in r²SCAN+rVV10, 0.18 (21%) in optB88-vdW and 0.27 (30%) in RPBE. These are too few for a pass.", "A lower arrangement may exist. A fragment that is no step's reactant has seldom had such a start.", "Of 161 random states and tops on covered faces, a search twice as long from another seed found one lower by over 0.1 eV for 29 (18%), by 1.12 eV at most, and only a higher one for 25. It found one for 1 of the 2 that had none.", "In 14 random cases with no spin in the narrower cells, VASP's r²SCAN+rVV10 gave the saddles' heights over their two ends within 0.008 eV of this program's on average (1.0% of their mean size), and 0.04 eV at worst."], "outcome": "The top is a saddle that was converged on DFT's forces, with a negative curvature along its mode. DFT relaxations from its two sides gave the structures before and after it. Those could stop at 0.05 eV/Å, so either may be a shelf and no true minimum.", "top_above_the_reactants_eV": {"covered": {"rev-vdW-DF2": 0.54, "r²SCAN+rVV10": 0.74, "optB88-vdW": 0.44, "RPBE": 0.59, "range": "0.30 eV, 52% of their mean size (0.30 eV without RPBE)"}, "clean": {"rev-vdW-DF2": 0.1, "r²SCAN+rVV10": 0.07, "optB88-vdW": 0.08, "RPBE": -0.04}}, "top_above_the_free_molecule_eV": {"covered": {"rev-vdW-DF2": -1.27, "r²SCAN+rVV10": -1.25, "optB88-vdW": -1.26, "RPBE": 0.6, "range": "1.87 eV, 171% of their mean size (0.02 eV without RPBE)", "signs": "differ, but only by RPBE's"}, "clean": {"rev-vdW-DF2": -2.8, "r²SCAN+rVV10": -3.12, "optB88-vdW": -2.8, "RPBE": -1.35}}, "rise_of_the_top_from_the_clean_face_eV": {"rev-vdW-DF2": 1.53, "r²SCAN+rVV10": 1.87, "optB88-vdW": 1.54, "RPBE": 1.95, "range": "0.42 eV, 24% of their mean size (0.34 eV without RPBE)", "signs": "agree"}, "entrance": "PET-MAD pressed the molecule through the layer onto the slab and lifted it off in several ways, and DFT relaxed only the highest point of the lowest one or two, with the height of its centre held and springs that keep its bonds from stretching far, which can raise it. A point whose layer then moved by over 0.8 Å is passed over, so the easiest way in may be lower. It lay 3.6 Å from the slab, and at -0.52 eV against the free molecule in rev-vdW-DF2. So no clear barrier over the gas was seen, but the potential may hide one further in. The layer moved by up to 0.4 Å in that relaxation, so a point further in may lie higher.", "rates": {"about": "By transition-state theory, at kT/h over the highest in free energy of the top and the two sides, with no tunnelling, diffusion or count of equivalent paths. Where two fragments meet, a constant is per site, and is to be multiplied by both coverages. The adsorbate's atoms vibrate harmonically on a rigid slab, with imaginary modes and those under 50 cm⁻¹ raised to that, which understates the entropy of what is loosely bound. They leave out the layer's own vibrations and the entropy of its arrangements. The products apart have no energy here, so no rise to them is counted.", "°C": [200, 300, 400], "forward": {"rev-vdW-DF2_zero_point_change_to_the_top_eV": -0.01, "rev-vdW-DF2_prefactor_over_the_top_at_300_°C_per_s": "1.3e+12", "log10_rate_constant_per_s": {"rev-vdW-DF2": [6.5, 7.5, 8.2], "r²SCAN+rVV10": [4.3, 5.7, 6.6], "optB88-vdW": [7.5, 8.3, 8.9], "RPBE": [5.9, 7.0, 7.8], "range": [3.2, 2.6, 2.3], "range_without_RPBE": [3.2, 2.6, 2.3]}}, "from_the_gas": {"about": "Of an ideal gas that is trapped at every collision, and then either leaves or takes this step, on 15 sites a nm². It assumes a free way to where the path begins, which may be a ready hole in the layer, so the real chance may be orders of magnitude lower.", "collisions_per_site_and_s_at_10_Pa": [4200.0, 3900.0, 3600.0], "log10_chance_per_collision_if_the_way_in_is_free": {"rev-vdW-DF2": [0.0, 0.0, 0.0], "r²SCAN+rVV10": [0.0, 0.0, 0.0], "optB88-vdW": [0.0, 0.0, 0.0], "RPBE": [-13.3, -11.9, -11.0], "range": [13.3, 11.9, 11.0], "range_without_RPBE": [0.0, 0.0, 0.0]}}}, "in_rev-vdW-DF2": {"apart": {"WCl5*": "W to 3 Si; Cl to 1 Si (×3)"}, "along_the_path": {"before": {"eV_against_the_top_on_the_structures_mesh": -0.43, "parting_W1–Cl4_Å": 2.52, "bonded": "W to 3 Si; Cl to 1 Si (×3)"}, "top": {"eV_against_the_top_on_the_structures_mesh": 0.0, "parting_W1–Cl4_Å": 3.51, "bonded": "W to 3 Si; Cl to 1 Si (×3)"}, "after": {"eV_against_the_top_on_the_structures_mesh": -0.71, "parting_W1–Cl4_Å": 4.53, "bonded": "W to 3 Si; Cl to 1 Si (×3)"}}, "at_the_top": {"bonds_to_the_slab_Å": {"W1–Si(s)": [2.57, 2.58, 2.58], "Cl3–Si(s)": [2.37], "Cl4–Si(s)": [2.19], "Cl5–Si(s)": [2.36]}, "own_bonds_Å": {"W1–Cl2": 2.31, "W1–Cl3": 2.46, "W1–Cl5": 2.47, "W1–Cl6": 2.31}, "bader_charge_e": -1.55, "bader_charges_e": {"W1": 1.27, "Cl2": -0.49, "Cl3": -0.56, "Cl4": -0.7, "Cl5": -0.57, "Cl6": -0.5}, "work_function_eV": {"the_layer_alone": 4.82, "with_it": 5.53}, "moment_of_the_cell_μB": 0.67, "wavenumbers_cm-1": "33i 62 77 87 112 117 122 124 126 132 150 184 186 251 269 284 321 359", "to_the_nearest_spectators_Å": ["Cl3–H(l) 2.65", "Cl5–H(l) 2.66", "Cl4–H(l) 2.89"], "structure_Å": "W1 0.00 0.00 1.92; Cl2 -0.61 -0.56 4.07; Cl3 1.66 -1.80 2.19; Cl4 -2.42 -2.54 1.81; Cl5 -1.78 1.70 2.16; Cl6 1.65 1.62 1.91; Si(s) -1.42 -1.36 0.26; Si(s) -1.06 1.29 -0.05; Si(s) 1.29 -1.08 -0.04; H(l) 2.99 -0.43 0.34; H(l) -0.41 3.07 0.33; H(l) -4.95 -1.19 1.50"}}, "notes": ["Where a top lies below the reactants or the products, the barrier is only the rise to the higher of those."], "notes_on_the_results": {"doubts": ["The top, with the layer, moves an atom of the slab by about 1.33 Å, so it doesn't simply lie on the face as that was cut."]}, "run_times": ["a search for a fragment's layers with the learned potential PET-MAD (113 atoms): 2,451 s on 16 vCPUs (AMD EPYC).", "anneals by molecular dynamics, and relaxations with a learned potential, and not DFT (93 atoms): 118 s on one shared H100.", "relaxations with a learned potential, and not DFT (93 atoms): 2 s on one shared H100.", "rev-vdW-DF2 relaxation of a slab in our DFT code, 5 runs (93 atoms): 58 to 123 s each on 16 vCPUs (AMD EPYC).", "rev-vdW-DF2 single point on a slab in our DFT code, with a search for lower electronic states, 4 runs (93 to 99 atoms): 22 to 356 s each on 16 vCPUs (AMD EPYC, Intel Xeon).", "a search for a fragment's poses with the learned potential PET-MAD (90 atoms): 1,185 s on 16 vCPUs (AMD EPYC).", "a search for a step's saddles with the learned potential PET-MAD, 2 runs (90 to 99 atoms): 891 to 1,359 s each on 16 vCPUs (AMD EPYC).", "a search for a fragment's poses among spectators with the learned potential PET-MAD (99 atoms): 572 s on 16 vCPUs (AMD EPYC).", "rev-vdW-DF2 search for a saddle and its ends in our DFT code, with the learned potential PET-MAD choosing the steps (99 atoms): 769 s on 16 vCPUs (AMD EPYC).", "r²SCAN+rVV10 single point on a slab in our DFT code, with a search for lower electronic states, 2 runs (93 to 99 atoms): 100 to 1,192 s each on 16 vCPUs (AMD EPYC).", "optB88-vdW single point on a slab in our DFT code, with a search for lower electronic states, 2 runs (93 to 99 atoms): 29 to 166 s each on 16 vCPUs (AMD EPYC).", "RPBE single point on a slab in our DFT code, with a search for lower electronic states, 2 runs (93 to 99 atoms): 25 to 187 s each on 16 vCPUs (AMD EPYC).", "rev-vdW-DF2 force constants of an adsorbate by finite differences in our DFT code (99 atoms): 700 s on 16 vCPUs (AMD EPYC)."]}